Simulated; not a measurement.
{"formula": "CsPoF6", "space_group": "R-3m", "property": "electric field gradients and quadrupole couplings", "method": {"name": "r²SCAN", "program": "dft", "known_error": "In our tests on 74 crystals, none a known magnet or with a U, 83 quadrupole couplings lay typically 10% from the measured ones, but small ones can be far off, and in four salts with nearly degenerate d orbitals Fe's Mössbauer splittings were mostly 1.6 to 3 times too large."}, "notes": ["The gradients are for atoms at rest. Vzz is the tensor's principal value of largest size. A coupling is the size of eQVzz/h, for the isotope's tabulated quadrupole moment Q (Stone, IAEA, INDC(NDS)-0833, 2021).", "Spin–orbit coupling is left out, which can move the gradients at and beside Po. In our tests it moved some heavy elements' by next to nothing, and Bi's in Bi₂Se₃ by over half.", "We haven't compared a gradient at Po with measurement, so the known error doesn't cover it.", "The gradients are those of the magnetic state, whose order, uneven filling of the orbitals or slight distortion can give a site a gradient or an asymmetry that the structure's symmetry forbids. Where it makes a site's atoms differ, the largest is given. An NQR line leaves out the hyperfine field of that order, which would split it.", "The remaining notes are on the crystal's structure and ground state.", "Nearly all the compounds of Po from which the hull is built are copies of like elements' compounds, so a missing competing phase is likelier than usual.", "Without spin–orbit coupling, the gap in r²SCAN of a compound of Pb, Bi or Po can be far wider than the real one, as it is in PbTe and Bi₂Te₃.", "r²SCAN can choose the wrong magnetic order, or give one to a crystal that really has none."], "caution": "The crystal's structure or ground state is in some doubt; see the notes after the results.", "structure": {"cell": {"a": 8.229, "c": 8.28}, "sites": [["Cs", "3a", 0, 0, 0], ["Po", "3b", 0, 0, 0.5], ["F", "18h", 0.1154, 0.8846, 0.6482]], "relaxed_in": "r²SCAN", "starting_structure": "a guess, made by putting other elements into another crystal's structure, with its cell estimated from like compounds, by learned potentials and a fit to DFT's volumes"}, "values": {"sites": {"Cs": {"Vzz_1e21_V_per_m2": 5.54, "asymmetry": 0.0, "Vzz_axis": "along c", "isotope": "133Cs", "quadrupole_coupling_size_MHz": 0.459, "highest_NQR_line_MHz": 0.098}, "Po": {"Vzz_1e21_V_per_m2": -4.72, "asymmetry": 0.0}, "F": {"Vzz_1e21_V_per_m2": 15.1, "asymmetry": 0.07}}}, "ground_state": {"method": "r²SCAN", "program": "dft", "energy_above_hull_meV_per_atom": 0, "magnetic_order": "ferromagnetic", "kind_of_order_is_decided_in_this_method": false}, "notes_on_the_results": {"notes": ["The remaining notes are on the crystal's structure and ground state.", "The magnetic order is undecided, since a rougher run with opposed spins, which are slight within the atomic spheres, ended near or below parallel spins and wasn't followed up."]}, "run_times": {"this_property": ["r²SCAN single point with electric field gradients (8 atoms, 250 k-points, spin-polarised): 31 s on 4 vCPUs (Intel Xeon)."]}}